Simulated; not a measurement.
{"formula": "C6H4Cl3N", "space_group": "P2_1", "property": "effective masses", "method": {"name": "r²SCAN+rVV10 without spin–orbit coupling or phonons, as the bare bands' conductivity masses, averaged over each edge's carriers at 300 K", "program": "The DFT code and BoltzTraP2 26.3.1"}, "notes": ["A carrier's mass is the harmonic mean over directions.", "The distance to the next band is the least at one k-point, among the states within 0.1 eV of the edge.", "A density-of-states mass gives the effective density of states at 300 K, and can lie under the conductivity mass where a band isn't parabolic.", "Values are capped at 50 mₑ. A heavier mass is only rough, and the interpolation's noise can make it far too light.", "Coordinates of k are in the reciprocal axes of the conventional cell.", "The remaining notes are on the crystal's structure and ground state.", "In a crystal of molecules, the gap in r²SCAN+rVV10 was typically 35 to 45% narrower than by G₀W₀ in our tests."], "structure": {"cell": {"a": 13.029, "b": 3.741, "c": 15.671, "beta": 111.34}, "sites": [["C", "2a", 0.1096, 0, 0.4194], ["C", "2a", 0.1352, 0.9508, 0.5126], ["C", "2a", 0.1467, 0.7455, 0.0163], ["C", "2a", 0.1782, 0.8035, 0.1098], ["C", "2a", 0.1839, 0.1589, 0.3864], ["C", "2a", 0.2187, 0.8398, 0.9733], ["C", "2a", 0.2367, 0.0675, 0.5726], ["C", "2a", 0.2799, 0.9517, 0.16], ["C", "2a", 0.2848, 0.2693, 0.4484], ["C", "2a", 0.3151, 0.234, 0.5437], ["C", "2a", 0.3221, 0.996, 0.02], ["C", "2a", 0.3495, 0.0442, 0.1145], ["H", "2a", 0.0681, 0.6254, 0.977], ["H", "2a", 0.0785, 0.8214, 0.5387], ["H", "2a", 0.1638, 0.1961, 0.3137], ["H", "2a", 0.3052, 0.9947, 0.2331], ["H", "2a", 0.3568, 0.1205, 0.9083], ["H", "2a", 0.4206, 0.3807, 0.6694], ["H", "2a", 0.452, 0.2662, 0.0073], ["H", "2a", 0.4557, 0.5267, 0.5815], ["N", "2a", 0.3938, 0.0793, 0.9764], ["N", "2a", 0.4159, 0.3395, 0.6044], ["Cl", "2a", 0.0166, 0.3547, 0.6571], ["Cl", "2a", 0.0888, 0.6853, 0.1644], ["Cl", "2a", 0.1802, 0.7574, 0.8572], ["Cl", "2a", 0.2693, 0.0006, 0.6891], ["Cl", "2a", 0.3798, 0.4576, 0.4075], ["Cl", "2a", 0.4778, 0.2242, 0.1772]], "relaxed_in": "r²SCAN+rVV10", "starting_structure": "a measured one from the Crystallography Open Database"}, "values": {"electron_mass_mₑ": 7.4, "electron_masses_by_direction_mₑ": {"along b": 2.6, "at 16° from the normal to the ab plane": 40, "at 16° from a": "over 50"}, "electron_density_of_states_mass_mₑ": 7.9, "effective_density_of_conduction_states_at_300_K_per_cm3": 5.6e+20, "conduction_bottom_at": "zone-boundary point k = (0.5, 0.5, 0)", "distance_to_the_next_conduction_band_eV": 0.0, "hole_mass_mₑ": 38, "hole_masses_by_direction_mₑ": {"along b": 15, "along a": "over 50", "normal to the ab plane": "over 50"}, "hole_density_of_states_mass_mₑ": 12, "effective_density_of_valence_states_at_300_K_per_cm3": 1.1e+21, "valence_top_at": "zone-boundary point k = (0.5, 0, −0.5)", "distance_to_the_next_valence_band_eV": 0.01}, "ground_state": {"method": "r²SCAN+rVV10", "program": "dft", "energy_above_hull_meV_per_atom": 221, "magnetic_order": "none"}, "notes_on_the_results": {"notes": ["Electrons, whose edge lies at the zone-boundary point k = (0.5, 0.5, 0): 2.65 mₑ along b, 40.3 at 16° from the normal to the ab plane and 240 at 16° from a, with a harmonic mean of 7.39. Their density-of-states mass, with all bands and valleys, is 7.89 mₑ. Two bands meet at the edge, to within 5 meV.", "Holes, whose edge lies at the zone-boundary point k = (0.5, 0, −0.5): 14.9 mₑ along b, 94 along a and 4100 normal to the ab plane, with a harmonic mean of 38.4. Their density-of-states mass, with all bands and valleys, is 12.2 mₑ. At the edge's own wavevector, the next band lies 0.03 eV lower. Among the states within 0.1 eV of the edge, that vertical distance falls to about 0.01 eV."], "on_the_method": {"known_error": "We have no test on crystals of molecules or on bands as narrow as its electrons' and holes', whose masses depend strongly on the functional, and whose real carriers often hop as small polarons."}}, "run_times": {"this_property": ["r²SCAN+rVV10 single point with band energies, 4 runs (56 atoms, 18 k-points): from 46 s (bands at 28 k-points) to 2.5 min (bands at 320 k-points) on 16 vCPUs, summing to 5.7 min.", "BoltzTraP2, band interpolation and Boltzmann transport (56 atoms, 9 bands, 65 irreducible k-points): 4 s on 4 vCPUs (AMD EPYC).", "Together these used 91 vCPU-minutes."]}}